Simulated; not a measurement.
{"formula": "Rb3CeY3Se8", "space_group": "R-3m", "property": "electric field gradients and quadrupole couplings", "method": {"name": "r²SCAN+rVV10", "program": "dft", "known_error": "In our tests on 74 crystals, 83 quadrupole couplings of various elements lay typically 10% from the measured ones, and within 25% four times in five, though small ones can be far off."}, "notes": ["The gradients are for atoms at rest. Vzz is the tensor's principal value of largest size. A coupling is the size of eQVzz/h, for the isotope's tabulated quadrupole moment Q (Stone, IAEA, INDC(NDS)-0833, 2021). A site's number counts its element's sites in the structure's order.", "Spin–orbit coupling is left out, which can move the gradients at and beside Ce. In our tests it moved some heavy elements' by next to nothing, and Bi's in Bi₂Se₃ by over half.", "The remaining notes are on the crystal's structure and ground state.", "r²SCAN leaves the 4f electron of trivalent Ce at the Fermi level, which can make an insulator a metal. A partly filled 4f shell has several states in r²SCAN, and a calculation can end in one that is up to 0.1 eV per atom above the lowest."], "caution": "The crystal's structure or ground state is in some doubt; see the notes after the results.", "values": {"sites": {"Rb": {"Vzz_1e21_V_per_m2": -4.91, "asymmetry": 0.46, "Vzz_axis": "along c", "isotope": "87Rb", "quadrupole_coupling_size_MHz": 15.9, "highest_NQR_line_MHz": 8.2}, "Ce": {"Vzz_1e21_V_per_m2": 5.45, "asymmetry": 0.0}, "Y": {"Vzz_1e21_V_per_m2": 1.36, "asymmetry": 0.08}, "Se1": {"Vzz_1e21_V_per_m2": 0.37, "asymmetry": 0.0}, "Se2": {"Vzz_1e21_V_per_m2": -0.23, "asymmetry": 0.51}}}, "structure": {"cell": {"a": 8.345, "c": 23.984}, "sites": [["Rb", "9d", 0.5, 0, 0.5], ["Ce", "3a", 0, 0, 0], ["Y", "9e", 0.5, 0, 0], ["Se", "6c", 0, 0, 0.2679], ["Se", "18h", 0.1664, 0.8336, 0.065]], "relaxed_in": "r²SCAN+rVV10", "starting_structure": "a calculated one from the Alexandria database"}, "ground_state": {"method": "r²SCAN+rVV10", "program": "dft", "energy_above_hull_meV_per_atom": 26, "magnetic_order": "none"}, "notes_on_the_results": {"notes": ["The remaining notes are on the crystal's structure and ground state.", "At its size, the gap in r²SCAN+rVV10 is typically 20 to 40% too narrow, by our tests, and can be under half the real one.", "Its Ce comes out tetravalent, with no moment, which is doubtful in a compound without N, O, F or Cl: in our tests Ce was trivalent in all 30 such compounds that had a gap and a measured structure, though most of their formulas ask for that. So the real crystal, if it exists, may have moments on Ce, and then a narrower gap or none, whatever the method's usual error."]}, "run_times": {"this_property": ["r²SCAN+rVV10 single point with electric field gradients (15 atoms, 108 k-points): 69 s on 4 vCPUs (Intel Xeon)."]}}